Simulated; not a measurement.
{"formula": "Ba4ScWReO12", "space_group": "R3m", "property": "electric field gradients and quadrupole couplings", "method": {"name": "r²SCAN", "program": "dft", "known_error": "In our tests on 74 crystals, 83 quadrupole couplings of various elements lay typically 10% from the measured ones, and within 25% four times in five, though small ones can be far off."}, "notes": ["The gradients are for atoms at rest. Vzz is the tensor's principal value of largest size. A coupling is the size of eQVzz/h, for the isotope's tabulated quadrupole moment Q (Stone, IAEA, INDC(NDS)-0833, 2021). A site's number counts its element's sites in the structure's order. The gradients are calculated with harder PAW data than usual, which can change the gradients at elements other than Re by about a tenth.", "Spin–orbit coupling is left out, which can move the gradients at and beside W and Re. In our tests it moved some heavy elements' by next to nothing, and Bi's in Bi₂Se₃ by over half.", "The remaining notes are on the crystal's structure and ground state.", "The gap in r²SCAN is typically 20 to 30% too narrow, by our tests."], "caution": "Some of these results are doubtful; see the notes after them.", "values": {"sites": {"Ba1": {"Vzz_1e21_V_per_m2": -0.71, "asymmetry": 0.0, "isotope": "137Ba", "quadrupole_coupling_size_MHz": 4.05, "highest_NQR_line_MHz": 2.02}, "Ba2": {"Vzz_1e21_V_per_m2": -2.57, "asymmetry": 0.0, "isotope": "137Ba", "quadrupole_coupling_size_MHz": 14.7, "highest_NQR_line_MHz": 7.34}, "Ba3": {"Vzz_1e21_V_per_m2": 3.26, "asymmetry": 0.0, "isotope": "137Ba", "quadrupole_coupling_size_MHz": 18.6, "highest_NQR_line_MHz": 9.31}, "Ba4": {"Vzz_1e21_V_per_m2": -3.01, "asymmetry": 0.0, "isotope": "137Ba", "quadrupole_coupling_size_MHz": 17.2, "highest_NQR_line_MHz": 8.58}, "Sc": {"Vzz_1e21_V_per_m2": 0.63, "asymmetry": 0.0, "isotope": "45Sc", "quadrupole_coupling_size_MHz": 3.35, "highest_NQR_line_MHz": 0.718}, "W": {"Vzz_1e21_V_per_m2": 8.35, "asymmetry": 0.0}, "Re": {"Vzz_1e21_V_per_m2": 6.42, "asymmetry": 0.0, "Vzz_axis": "along c", "isotope": "187Re", "quadrupole_coupling_size_MHz": 301, "highest_NQR_line_MHz": 90.4}, "O1": {"Vzz_1e21_V_per_m2": 3.53, "asymmetry": 0.05, "isotope": "17O", "quadrupole_coupling_size_MHz": 2.19, "highest_NQR_line_MHz": 0.656}, "O2": {"Vzz_1e21_V_per_m2": -1.76, "asymmetry": 0.04, "isotope": "17O", "quadrupole_coupling_size_MHz": 1.09, "highest_NQR_line_MHz": 0.327}, "O3": {"Vzz_1e21_V_per_m2": 2.38, "asymmetry": 0.29, "isotope": "17O", "quadrupole_coupling_size_MHz": 1.47, "highest_NQR_line_MHz": 0.435}, "O4": {"Vzz_1e21_V_per_m2": -1.47, "asymmetry": 0.88, "isotope": "17O", "quadrupole_coupling_size_MHz": 0.91, "highest_NQR_line_MHz": 0.245}}}, "structure": {"cell": {"a": 5.762, "c": 27.942}, "sites": [["Ba", "3a", 0, 0, 0], ["Ba", "3a", 0, 0, 0.155], ["Ba", "3a", 0, 0, 0.4201], ["Ba", "3a", 0, 0, 0.5817], ["Sc", "3a", 0, 0, 0.2913], ["W", "3a", 0, 0, 0.7109], ["Re", "3a", 0, 0, 0.8697], ["O", "9b", 0.1565, 0.8435, 0.9124], ["O", "9b", 0.1591, 0.8409, 0.744], ["O", "9b", 0.1733, 0.8267, 0.3319], ["O", "9b", 0.1781, 0.8219, 0.5027]], "relaxed_in": "r²SCAN", "starting_structure": "a calculated one from the Materials Project"}, "ground_state": {"method": "r²SCAN", "program": "dft", "energy_above_hull_meV_per_atom": 0, "magnetic_order": "none"}, "notes_on_the_results": {"notes": ["By Löwdin's projections, Re's d orbitals hold 4.50 electrons, and dxy + dx²−y² − (dxz + dyz)/2 − dz² is 0.00, with z along the axis of Vzz. These counts move charge from anions to cations, so they compare only between sites with like neighbours, and to about 0.03 electron. A positive imbalance makes Vzz more positive, but uneven p orbitals, which aren't counted, often outweigh it.", "Where the asymmetry is near 1, Vzz's sign and axis say little."]}, "run_times": {"this_property": ["r²SCAN single point with electric field gradients (19 atoms, 196 k-points, 800 eV cutoff): 54 s on 4 vCPUs (AMD EPYC).", "r²SCAN single point (19 atoms, 196 k-points): 24 s on 4 vCPUs (AMD EPYC).", "Together these used 5.2 vCPU-minutes."]}}